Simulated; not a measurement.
{"formula": "BaSr3Pt", "space_group": "I4mm", "property": "orbital make-up of the electronic states", "method": {"name": "r²SCAN+rVV10, with Löwdin's projections of the states", "program": "our DFT code", "known_error": "In our tests on 61 crystals, our DFT code and VASP agreed within 0.05 eV on a centre and 1 point on a share nine times in ten, but another choice of orbitals often changes a share by 10 to 60% of itself, and typically moves a centre by 0.1 eV, or by 0.3 for an early metal's d and 0.7 for a metal's p."}, "notes": ["Our DFT code projects the states on free atoms' orbitals, made orthogonal by Löwdin's method, and our own script averages over energy, so counts and shares are approximate.", "A shell's centre is the mean energy of the middle 80% of its filled states, over all its element's atoms, and its marks are the means around their 10% and 90% points. Its count includes its share of the bonds, so a formally empty shell has one too.", "Energies are from the Fermi level, and states are counted down to −12 eV, or −17 for Ba 5p. A shell may have gaps between its marks, so its centre is a mean and needn't be a level. Weight in a distant band can pull a mark far out, and the centre too.", "Densities of states are of both spins, and are converged to about 5%, except beside narrow peaks and in dips. Those at the Fermi level are averaged over about 0.1 eV, so beside a steep edge they take in its tail.", "The rest of the states lies in shells that aren't named, such as most elements' outer s, or in no orbital, as between the atoms. Most metals' empty p shells aren't projected on, so their neighbours' counts and shares take in part of that weight.", "The empty d shells of Ba and Sr are projected on for the shares, and not for the counts.", "The d shells of Ba and Sr are wide enough to take in part of the neighbours' states, so their weight at the Fermi level can be too high.", "These states are calculated without spin–orbit coupling, which would split Ba 5p and Pt 5d."], "values": {"filled_shells": {"Ba 5p": {"electrons_per_atom": 6.0, "centre_eV": -14.41, "lower_mark_eV": -14.4, "upper_mark_eV": -14.4}, "Pt 5d": {"electrons_per_atom": 9.6, "centre_eV": -3.07, "lower_mark_eV": -3.2, "upper_mark_eV": -2.8}}, "states_at_the_fermi_level_per_eV_per_atom": 0.59, "mean_states_per_eV_per_atom_in_ranges_from_the_fermi_level": {"−1.5 to 0 eV": 0.62, "−0.3 to 0 eV": 0.6, "0 to 0.3 eV": 0.51, "0 to 1.5 eV": 1.16}, "shares_at_the_fermi_level_percent": {"Sr 4d": 49, "Ba 5d": 25, "Pt 5d": 2, "the rest": 24}, "states_at_the_fermi_level_per_eV_per_atom_of_its_element": {"Ba 5d": 0.73, "Sr 4d": 0.49, "Pt 5d": 0.046}}, "structure": {"cell": {"a": 6.053, "c": 12.645}, "sites": [["Ba", "2a", 0, 0, 0], ["Sr", "2a", 0, 0, 0.4727], ["Sr", "4b", 0, 0.5, 0.2366], ["Pt", "2a", 0, 0, 0.239]], "relaxed_in": "r²SCAN+rVV10", "starting_structure": "a calculated one from the Open Quantum Materials Database"}, "ground_state": {"method": "r²SCAN+rVV10", "program": "our DFT code", "energy_above_hull_meV_per_atom": 0, "magnetic_order": "none"}, "notes_on_the_results": {"notes": ["Within 1.5 eV of the Fermi level the density of states, per eV and atom and averaged over about 0.1 eV, is highest (1.89) at +1.15 eV. It stays above half of that from +0.48 to +1.33 eV. Within 1.5 eV of the Fermi level it is lowest (0.27) at −1.20 eV."]}, "run_times": {"this_property": ["Our DFT code, r²SCAN+rVV10 single point with density of states, 2 runs (5 atoms, 7×7×7 k-mesh, 12×12×12 k-mesh for the density of states): 27 to 31 s each on 16 vCPUs (AMD EPYC).", "Of these, the runs added for the analysis of the shells (methods run: r²SCAN+rVV10) used 7.2 vCPU-minutes.", "Of these, the runs added for the analysis of the Fermi level (methods run: r²SCAN+rVV10) used 8.3 vCPU-minutes.", "A calculation may also rest on runs that weren't added for it."]}}